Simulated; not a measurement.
{"formula": "C10H8Br2Cl2CuN2", "space_group": "P2_1/c", "property": "Bader charges", "method": {"name": "r²SCAN+rVV10, with Bader's analysis of the density", "program": "our DFT code", "known_error": "In our tests on over 100 crystals, our DFT code's and VASP's mean charges of an element differed by 0.01 e in the median, and by about 0.3 e at most, in perchlorates, where our DFT code's match a calculation with all the electrons."}, "notes": ["Sites are numbered by element in the order of the structure's list, and are given only where an element's atoms differ by 0.05 e or more.", "A Bader charge is not an oxidation state: in a salt it's usually smaller, and in an alloy it also counts how the atoms share the space.", "Our own script averages the atoms' charges, and gives any maximum of the density on a bond between two like atoms of a non-metal or metalloid to those atoms.", "The remaining notes are on the crystal's structure and ground state.", "r²SCAN binds monovalent Cu in halides too weakly against divalent Cu and the metal, by 0.3 to 0.5 eV for each Cu atom in our tests against measurement. So it makes the real CuCl, CuBr and CuI unstable, and halides with less Cu too stable.", "Without a U, the gap in r²SCAN+rVV10 of a compound with moments on an open d shell can be several times too narrow.", "r²SCAN+rVV10 can choose the wrong magnetic order, or give one to a crystal that really has none."], "structure": {"cell": {"a": 3.865, "b": 13.802, "c": 12.022, "beta": 91.86}, "sites": [["N", "4e", 0.0105, 0.1407, 0.0418], ["H", "4e", 0.0167, 0.0885, 0.6247], ["H", "4e", 0.1881, 0.6119, 0.3047], ["H", "4e", 0.2143, 0.182, 0.8923], ["H", "4e", 0.2051, 0.7144, 0.7476], ["Cu", "2a", 0, 0, 0], ["C", "4e", 0.0156, 0.1643, 0.6015], ["C", "4e", 0.1, 0.6687, 0.3587], ["C", "4e", 0.1051, 0.7348, 0.8273], ["C", "4e", 0.1246, 0.2077, 0.9713], ["C", "4e", 0.1336, 0.1949, 0.4995], ["Br", "4e", 0.3861, 0.5357, 0.6598], ["Cl", "4e", 0.2887, 0.1128, 0.4045]], "relaxed_in": "r²SCAN+rVV10", "starting_structure": "a measured one from the Crystallography Open Database"}, "values": {"mean_charges_e": {"N": -1.32, "H": 0.12, "Cu": 0.96, "C": 0.23, "Br": -0.57, "Cl": -0.22}, "charges_of_unlike_sites_e": {"C1": 0.01, "C2": 0.52, "C3": -0.01, "C4": 0.57, "C5": 0.06}, "mean_basin_volumes_Å3": {"N": 12.2, "H": 5.9, "Cu": 11.6, "C": 10.3, "Br": 34.6, "Cl": 32.0}}, "ground_state": {"method": "r²SCAN+rVV10", "program": "our DFT code", "energy_above_hull_meV_per_atom": 289, "magnetic_order": "antiferromagnetic"}, "run_times": {"this_property": ["Our DFT code, r²SCAN+rVV10 single point with Bader charges (100 atoms, 40 k-points, spin-polarised): 3.6 min on 16 vCPUs (Intel Xeon)."]}}